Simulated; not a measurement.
{"reaction": "SiCpF3 → SiF3 + Cp", "what": "Loss of Cp from (cyclopentadienyl)trifluorosilane as a radical, in the gas", "ligands": {"Cp": "cyclopentadienyl"}, "about": "Each species is calculated as one uncharged molecule in vacuum, in its lowest form found, whatever its form in a real solid, liquid or vapour. Molecules are chosen to fill series, and some have never been made.", "series": ["Loss of X from SiF3X as a radical, in the gas", "Loss of Cp from SiCpZ3 as a radical, in the gas"], "method": {"program": "The DFT code, in Gaussian basis sets, with all electrons and scalar relativity (X2C).", "structures": "Shapes, conformers and spins were searched with the learned potential OrbMol-v2. The lowest few of each spin were then relaxed in PBE0-D3(BJ), which also gave the harmonic vibrations. That used x2c-TZVPPall on C and H, and the energies' basis on other atoms.", "energies": "Single points on those structures, each with a search for lower electronic states, in x2c-TZVPPall (quadruple zeta from K on) with added diffuse functions, and with no counterpoise correction. Open shells are unrestricted, and so is a singlet where that lowers it. Each species has the spin that is lowest in ωB97M-V, which is the main method. ωB97M(2) is a double hybrid.", "CCSD(T)": "On restricted Hartree–Fock orbitals, in x2c-TZVPPall, plus MP2's change on going to x2c-QZVPPall with added diffuse functions. Hf to Hg instead have cc-pwCVTZ-PP and cc-pwCVQZ-PP, with core potentials. The valence is correlated, with any shells just under it, and the rest is frozen. It isn't extrapolated to a complete basis.", "thermal_terms": "An ideal gas at 1 bar, of rigid rotors with PBE0-D3(BJ)'s unscaled harmonic vibrations. The entropy of modes under about 100 cm⁻¹ is damped by Grimme's formula. Only one conformer counts, so entropies and free energies of floppy molecules are rough. All the methods share these terms, and the spin–orbit shift.", "charges_and_bond_orders": "Intrinsic charges and spin populations come from the DFT code's own form of intrinsic atomic orbitals, and bond orders are Wiberg–Mayer indices in similar orbitals.", "spin_orbit_coupling": "Only degenerate radicals' first-order lowering is counted, from their PBE0 orbitals, or for a free atom from the DFT code's built-in PBE atom."}, "check_against_measurements": "This reaction counts as unchecked, as the check had too few cases like it. On 36 measured main-group bond enthalpies (nearly all to H, halogens or alkyls, and none of them to Ga or In), ωB97M-V is off by a mean of 10 kJ/mol (3.1%), and passes the marks that were set beforehand.", "check_of_the_search": "Of 139 random reactions that were searched again, with 2.5 times the effort and other random starts, 0 of 263 species and 2 of 32 saddles came out over 4 kJ/mol lower. The largest fall in a barrier was 41 kJ/mol (13%). The reaction enthalpies moved by a mean of 0.1 kJ/mol (0.04%). That leaves out 1 whose repeat hadn't ended.", "products_less_reactants": {"enthalpy_at_298_K_kJ_per_mol": {"ωB97M-V": 348.5, "PBE0-D3(BJ)": 330.0, "r²SCAN-D4": 317.4, "ωB97M(2)": 347.4, "CCSD(T)": 346.4}, "agreement": "The 5 values agree on its sign. They span 31 kJ/mol, or 9% of ωB97M-V's.", "its_parts_kJ_per_mol": {"ωB97M-V electronic energy": 362.4, "spin–orbit shift": 0.0, "PBE0-D3(BJ) zero-point energy": -17.6, "heating to 298 K": 3.7}, "PBE0-D3(BJ)_entropy_at_298_K_J_per_mol_K": 189, "ωB97M-V_Gibbs_energy_at_1_bar_kJ_per_mol": {"298 K": 292, "500 K": 253, "700 K": 215}, "D3(BJ)_dispersion's_part_of_PBE0's_value_kJ_per_mol": 12.0}, "the_broken_bond_in_PBE0-D3(BJ)": {"ligand": "Cp", "binds": "by 1 of its 5 possible donor atoms", "distances_Å": {"Si–C": [1.853, 2.7, 2.7, 3.522, 3.522]}, "sum_of_those_bonds'_orders": 0.89, "relaxed_force_constant_N_per_m": 293, "ligand's_intrinsic_charge_e": -0.3, "ligand's_Bader_charge_e": -0.66, "electronic_energy_to_part_the_unrelaxed_fragments_kJ_per_mol": 403, "their_relaxation_afterwards_kJ_per_mol": {"the rest": 0, "the ligand": -59}}, "ceilings_on_the_rate": {"method": "A rough ceiling, as no path was searched: the equilibrium constant, times the rate at which the two products would rejoin if every collision of hard spheres 5 Å across did so, and at most kT/h. A barrier to rejoining, a change of spin or the need to line up makes the real rate lower, perhaps by powers of ten. It's the forward rate alone, in the high-pressure limit, so a small molecule at a reactor's pressure can be far slower, and a surface far faster. The rates aren't checked against measurements, and an error of 10 kJ/mol changes one 8-fold at 300 °C. The methods share their entropies, whose error can be tenfold too, and isn't in the spread.", "200 °C": {"log10_of_the_rate_per_s": {"PBE0-D3(BJ)": -16.7, "r²SCAN-D4": -15.3, "ωB97M(2)": -18.6, "CCSD(T)": -18.5}, "spread_across_methods_in_powers_of_ten": 3.4, "in_ωB97M-V": {"set_by": "the products' parting", "ΔH_kJ_per_mol": 348, "log10_of_the_prefactor_of_exp(−ΔH/RT)_per_s": 19.7}}, "300 °C": {"log10_of_the_rate_per_s": {"PBE0-D3(BJ)": -10.3, "r²SCAN-D4": -9.2, "ωB97M(2)": -11.9, "CCSD(T)": -11.8}, "spread_across_methods_in_powers_of_ten": 2.8, "in_ωB97M-V": {"set_by": "the products' parting", "ΔH_kJ_per_mol": 347, "log10_of_the_prefactor_of_exp(−ΔH/RT)_per_s": 19.6}}, "400 °C": {"log10_of_the_rate_per_s": {"PBE0-D3(BJ)": -5.9, "r²SCAN-D4": -4.9, "ωB97M(2)": -7.2, "CCSD(T)": -7.2}, "spread_across_methods_in_powers_of_ten": 2.4, "in_ωB97M-V": {"set_by": "the products' parting", "ΔH_kJ_per_mol": 346, "log10_of_the_prefactor_of_exp(−ΔH/RT)_per_s": 19.6}}}, "species": [{"species": "SiCpF3", "name": "(cyclopentadienyl)trifluorosilane", "formula": "C5H5F3Si", "spin": "singlet", "starts_relaxed": {"by the learned potential": 24, "by DFT, until clearly higher": 1}, "in_PBE0-D3(BJ)": {"bonds_to_the_centre": [{"ligand": "Cp", "count": 1, "binds": "by 1 of its 5 possible donor atoms", "distances_Å": {"Si–C": [1.853, 2.7, 2.7, 3.522, 3.522]}, "sum_of_those_bonds'_orders": 0.89, "relaxed_force_constant_N_per_m": 293, "ligand's_intrinsic_charge_e": -0.3}, {"ligand": "F", "count": 3, "distances_Å": {"Si–F": 1.573}, "bond_order": 0.7, "relaxed_force_constant_N_per_m": 586, "ligand's_intrinsic_charge_e": -0.54}], "angles_degrees": {"Cp–Si–F": [111, 113], "F–Si–F": [107]}, "centre's_charge_e": {"intrinsic": 1.95, "Bader": 3.21}, "dipole_moment_D": 2.16, "highest_filled_level_eV": -6.97, "orbital_gap_eV": 5.99, "zero_point_energy_kJ_per_mol": 245.0, "entropy_at_298_K_J_per_mol_K": 380, "strongest_harmonic_infrared_bands_[cm⁻¹,km/mol]": [[489, 73], [784, 148], [894, 102], [964, 217], [1049, 190]], "atoms_Å": "Si 0.000 0.000 0.000; C -2.101 1.369 -1.000; C -1.649 0.793 0.294; C -2.624 -0.298 0.563; C -3.467 -0.386 -0.486; C -3.144 0.642 -1.451; H -1.626 2.207 -1.490; H -1.506 1.512 1.108; H -2.608 -0.922 1.444; H -4.262 -1.110 -0.598; H -3.663 0.796 -2.387; F -0.027 -1.071 -1.151; F 1.083 1.083 -0.384; F 0.518 -0.720 1.307"}}, {"species": "SiF3", "name": "silicon trifluoride", "formula": "F3Si", "spin": "doublet", "⟨S²⟩_in_ωB97M-V": 0.751, "starts_relaxed": {"by the learned potential": 16, "by DFT, until clearly higher": 3}, "in_PBE0-D3(BJ)": {"bonds_to_the_centre": [{"ligand": "F", "count": 3, "distances_Å": {"Si–F": 1.581}, "bond_order": 0.73, "relaxed_force_constant_N_per_m": 555, "ligand's_intrinsic_charge_e": -0.54}], "angles_degrees": {"F–Si–F": [108]}, "centre's_charge_e": {"intrinsic": 1.63, "Bader": 2.55}, "centre's_intrinsic_spin_population": 0.83, "dipole_moment_D": 1.11, "highest_filled_level_eV": -7.92, "orbital_gap_eV": 4.48, "zero_point_energy_kJ_per_mol": 22.1, "entropy_at_298_K_J_per_mol_K": 283, "strongest_harmonic_infrared_bands_[cm⁻¹,km/mol]": [[282, 20], [399, 58], [826, 75], [954, 371]], "atoms_Å": "Si 0.000 0.000 0.000; F -1.015 0.765 0.940; F -0.079 0.652 -1.438; F 1.459 0.234 0.562"}}, {"species": "Cp", "name": "cyclopentadienyl radical", "formula": "C5H5", "smiles": "[CH]1C=CC=C1", "spin": "doublet", "⟨S²⟩_in_ωB97M-V": 0.767}], "run_times": ["search over shapes, conformers and spins, with the learned potential OrbMol-v2, 3 runs (4 to 14 atoms): 20 to 56 s each on 4 vCPUs (AMD EPYC).", "PBE0-D3(BJ) relaxations and vibrations, in the DFT code (14 atoms): 100 s on 8 vCPUs (AMD EPYC).", "single points in four functionals, with PBE0's charges and bond orders, in the DFT code (14 atoms): 68 s on 8 vCPUs (AMD EPYC).", "PBE0-D3(BJ) relaxations and vibrations, in the DFT code, 2 runs (4 to 10 atoms): 28 to 34 s each on 4 vCPUs (AMD EPYC).", "single points in four functionals, with PBE0's charges and bond orders, in the DFT code, 2 runs (4 to 10 atoms): 13 to 54 s each on 4 vCPUs (AMD EPYC).", "CCSD(T) in a triple-zeta basis, and MP2 in a quadruple-zeta one, in the DFT code (14 atoms): 244 s on 16 vCPUs (AMD EPYC).", "CCSD(T) in a triple-zeta basis, and MP2 in a quadruple-zeta one, in the DFT code (4 atoms): 16 s on 4 vCPUs (AMD EPYC).", "CCSD(T) in a triple-zeta basis, and MP2 in a quadruple-zeta one, in the DFT code (10 atoms): 66 s on 8 vCPUs (AMD EPYC).", "PBE0-D3(BJ) single points of the two unrelaxed fragments, in the DFT code (10 atoms): 9 s on 4 vCPUs (AMD EPYC)."]}